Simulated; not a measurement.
{"formula": "Pb2O3", "space_group": "P2_1/c", "property": "electronic permittivity and Born charges", "method": {"name": "HSE06 perturbation theory, with the ions held, on the structure from r²SCAN", "program": "dft", "known_error": "In our tests of HSE06 on 19 crystals without moments, the electronic permittivity was typically 2% from the measured one, and at worst 35% too low."}, "notes": ["The structure's stability wasn't tested in HSE06.", "The values leave out spin–orbit coupling.", "The remaining notes are on the crystal's structure and ground state.", "The gap in r²SCAN is typically 20 to 30% too narrow, by our tests."], "caution": "Some of these results are doubtful; see the notes after them.", "structure": {"cell": {"a": 7.603, "b": 5.672, "c": 7.878, "beta": 113.01}, "sites": [["Pb", "4e", 0.0872, 0.2457, 0.1165], ["Pb", "4e", 0.3876, 0.7421, 0.8498], ["O", "4e", 0.063, 0.0695, 0.3584], ["O", "4e", 0.1906, 0.5899, 0.5511], ["O", "4e", 0.3677, 0.1271, 0.762]], "relaxed_in": "r²SCAN", "starting_structure": "a calculated one from the Materials Project"}, "values": {"electronic_permittivity": null, "refractive_index": null, "principal_refractive_indices": null, "birefringence": null, "reflectance_below_the_gap": null, "electronic_polarisability_Å3_per_formula_unit": null, "electronic_permittivity_tensor": null, "born_charges_e": null}, "ground_state": {"method": "r²SCAN", "program": "dft", "energy_above_hull_meV_per_atom": 9, "magnetic_order": "none"}, "notes_on_the_results": {"notes": ["The numbers that follow are only as calculated, and are too unsure to count as results. The response to a field didn't converge with the k-points of our usual mesh, and a run on a finer one gave no result.", "Electronic permittivity ε∞, with the ions held: 6.07 along b, and from 5.68 to 5.82 in the plane of a and c, with a mean of 5.86. Well below the gap and above the vibrations, the mean gives a refractive index of 2.420, and the birefringence is 0.080.", "Born charges in e, as means over directions: Pb1 +4.63 (principal values +4.25, +4.60 and +5.05), Pb2 +3.27 (principal values +2.94, +3.09 and +3.78), O1 −2.64 (principal values −3.48, −2.59 and −1.86), O2 −2.60 (principal values −3.12, −2.82 and −1.85), O3 −2.66 (principal values −3.33, −2.91 and −1.76).", "Where the gap without exact exchange is narrow or closed, as it is here, HSE06's electronic permittivity can be far off.", "The remaining notes are on the crystal's structure and ground state.", "Learned potentials relaxed some other structures of this formula and put them higher, and DFT didn't calculate them, so one may still be lower."]}, "run_times": {"this_property": ["HSE06 single point (20 atoms, 18 k-points): 93 s on 16 vCPUs (AMD EPYC).", "HSE06 DFPT permittivity and Born charges with their ground state (20 atoms, 18 k-points): 20 min on 16 vCPUs (AMD EPYC).", "r²SCAN DFPT permittivity and Born charges with their ground state, 2 runs (20 atoms): 39 s (18 k-points) and 5.0 min (60 k-points, 480-point k-mesh for the field's response in a reduced basis) on 16 vCPUs (AMD EPYC).", "HSE06 DFPT permittivity and Born charges with their ground state, unfinished (20 atoms, 75 k-points): 7.8 h on 16 vCPUs (Intel Xeon).", "Together these used 133 vCPU-hours."]}}